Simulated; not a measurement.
{"fragment": "Ir(PF3)", "formula": "IrPF3", "face": "IrAl(110)", "about": "Part of a network of reactions for the thermal atomic layer deposition of IrAl on itself. The slab was cut from the crystal at rev-vdW-DF2's lattice (a = 3.006 Å), and is 6.5 Å thick, with its lowest 50% of atoms held and Al and Ir outermost. In rev-vdW-DF2 it had the lowest surface energy, by only 1 to 3%, of 8 endings of 5 low-index faces that aren't polar, each in its smallest cell, at chemical potentials midway between those of the film's equilibria with its two neighbouring solids. In rev-vdW-DF2's tests of this slab with Cl, CO and an adatom, a finer k-mesh than the energies' moved an energy of adsorption by up to 0.04 eV (2.2%), a wider cell (where the site was the same) by 0.02 eV (1.0%), and more held layers by 0.08 eV (4.1%), where the percentages are of those energies' mean size.", "method": "Plane-wave PAW DFT. rev-vdW-DF2 made the structures and vibrations, from starts that learned potentials proposed, and r²SCAN+rVV10, optB88-vdW and RPBE are single points on those structures. optB88-vdW is close kin to rev-vdW-DF2, so their agreement shows little, and RPBE has no dispersion, so it binds large fragments too weakly. A star marks what is adsorbed. Each fragment is alone in its cell on a clean face, where a film that grows is crowded and rough. Energies are electronic, with no zero-point energy unless they say so. The slab is Al32Ir32, with its lowest 32 atoms held, in a cell of 1.02 nm² by 25 Å, with a dipole correction. Its k-mesh is 2×2 shifted for structures and 3×3 for energies, which are extrapolated from a Gaussian smearing of 0.2 eV. Each energy had a search for lower electronic states. rev-vdW-DF2's also tested for a magnet, and the other methods have spin only where it found one. Free molecules and solids were relaxed in rev-vdW-DF2 too, in cells and meshes of their own, and each method has one cutoff for them and the slab. Atoms count as bonded within 1.22 times the sum of their covalent radii plus 0.1 Å, and hollows of different stacking aren't told apart. Wavenumbers are with the slab held still, so by the reduced mass the stretch of a bond to one of its atoms is too low, by up to about half where that atom is much the lighter.", "search": "The learned potential PET-MAD relaxed 112 starts, which were made by docking it at random sites. It then tried 96 changes to the lowest. Another learned potential relaxed 144 more starts. DFT relaxed 5 of the proposed structures.", "known_errors": ["Against 9 binding energies of H, O and small molecules on Ru, Rh and Ir, derived from measurements, the mean absolute error was 0.33 eV (29% of the mean size) in rev-vdW-DF2, 0.49 (43%) in r²SCAN+rVV10, 0.33 (29%) in optB88-vdW and 0.29 (25%) in RPBE. In rev-vdW-DF2, all of them were too strong. RPBE's error is mostly that of NH₃ and two alkanes, which it binds too weakly or not at all. In rev-vdW-DF2, 7 differences between them of over 0.2 eV (0.61 on average) were 25% off, and 100% had the right sign. So rev-vdW-DF2 missed our pass mark (0.2 eV and 25%, with differences under 50% off and 85% right in sign). Trends between faces are barely tested. No measured case had a halogen, a precursor or a large ligand, or was on Mo or a compound.", "In all 26 whole reactions that were checked against tabulated enthalpies (of metal halides, carbonyls and RuO₄), all four methods put the way from the gaseous precursor to the film too far uphill, by a mean 1.6 to 1.9 eV a molecule (47% to 57% of the mean size). Their spread doesn't show this error, and how it's shared among the steps is unknown.", "A random 75 early fragments were searched again, about three times as hard and from another seed. In rev-vdW-DF2 that found a state over 0.1 eV lower (3% of a mean formation energy) in 6 of them, by at most 0.8 eV. The larger ones among them had had about 50 to 65 starts on PET-MAD, where later ones have 112."], "first_starts_that_became_something_else_on_PET-MAD": {"Ir(PF2)* + F*": 15, "Ir(PF)* + 2 F*": 5, "IrP* + 3 F*": 4}, "formation_energy_eV": {"reaction": "Ir(solid) + 3 HF(g) + PH3(g) → Ir(PF3)* + 3 H2(g)", "rev-vdW-DF2": -1.72, "r²SCAN+rVV10": -2.01, "optB88-vdW": -1.99, "RPBE": -1.05, "range": "0.96 eV, 57% of their mean size (0.29 eV without RPBE)", "signs": "agree"}, "in_rev-vdW-DF2": {"bonded": "Ir to 2 Al and 2 Ir", "bonds_to_the_slab_Å": {"Ir1–Al(s)": [2.37, 2.37], "Ir1–Ir(s)": [2.69, 2.82]}, "own_bonds_Å": {"Ir1–P3": 2.18, "F2–P3": 1.58, "P3–F4": 1.58, "P3–F5": 1.58}, "bader_charge_e": -1.06, "bader_charges_e": {"Ir1": -1.06, "F2": -0.81, "P3": 2.4, "F4": -0.79, "F5": -0.81}, "work_function_eV": {"clean": 5.22, "with_it": 5.5}, "d_band_centre_of_the_bonded_atoms_when_clean_eV": -1.69, "largest_move_of_a_slab_atom_Å": 0.23, "wavenumbers_cm-1": "28 33 42 81 116 119 199 208 247 346 353 498 802 808 818", "poses_and_their_eV_above_it_on_the_structures_mesh": [["Ir to 2 Al and 2 Ir", 0.0], ["Ir to 2 Al and 2 Ir", 0.35], ["Ir to 2 Al and 2 Ir; P to 1 Ir", 0.59]], "structure_Å": "Ir1 0.00 0.00 1.58; F2 -1.45 2.48 3.17; P3 -1.29 0.91 3.08; F4 -0.93 0.66 4.60; F5 -2.82 0.53 3.18; Al(s) -1.07 -1.37 -0.04; Al(s) 0.93 1.46 -0.04; Ir(s) -1.79 1.27 -0.20; Ir(s) 1.66 -1.17 -0.18"}, "run_times": ["a search for a fragment's poses with the learned potential PET-MAD (69 atoms): 624 s on 16 vCPUs (Intel Xeon).", "relaxations with a learned potential, and not DFT (69 atoms): 26 s on one shared H100.", "rev-vdW-DF2 relaxation of a slab, 6 runs (64 to 69 atoms): 18 to 203 s each on 16 vCPUs (AMD EPYC).", "rev-vdW-DF2 single point on a slab, with a search for lower electronic states, 3 runs (64 to 69 atoms): 13 to 275 s each on 16 vCPUs (AMD EPYC, Intel Xeon).", "r²SCAN+rVV10 single point on a slab, with a search for lower electronic states, 2 runs (64 to 69 atoms): 79 to 92 s each on 16 vCPUs (AMD EPYC).", "optB88-vdW single point on a slab, with a search for lower electronic states, 2 runs (64 to 69 atoms): 30 s each on 16 vCPUs (AMD EPYC).", "RPBE single point on a slab, with a search for lower electronic states, 2 runs (64 to 69 atoms): 19 to 22 s each on 16 vCPUs (AMD EPYC).", "rev-vdW-DF2 force constants of an adsorbate by finite differences in the DFT code (69 atoms): 295 s on 16 vCPUs (AMD EPYC)."]}